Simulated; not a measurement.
{"material": "YGa₂ on Cd₂SeTe(001)", "family": "metallic compounds on III–V and II–VI semiconductors", "design": {"semiconductor": "Cd2SeTe", "face": "(001)", "contact": "YGa2"}, "name": "YGa₂ on Cd₂SeTe(001)", "semiconductor": "Cd2SeTe", "semiconductor_face": "(001)", "contact": "YGa2", "contact_structure": "relaxed from COD 1523117", "contact_space_group": "P6/mmm", "spin": "none, so any magnetic order is left out", "terminating_element": null, "segregated_element": null, "method": "Periodic cells of alternating semiconductor and contact, each with two interfaces and its own orientation of the contact, which takes the strain. The learned potential PET-MAD chose each cell's endings and arrangement. Our DFT code then relaxed all but the semiconductor's middle in r²SCAN (PAW, 480 eV). A barrier joins r²SCAN's Fermi level to the bulk's HSE06 band edges through the electrostatic potential in that middle, with spin–orbit coupling in the valence edge. It and the interface energy are means of the cell's two interfaces. The interface energy is against the bulk semiconductor and the strained contact, whose strain energy is the learned potential's, at the chemical potentials given, which are in the middle of any range that is left free, and against the pure element for any added atoms. That with no reservoir has each cell at the potentials that favour it least, of those that the two crystals allow with the difference between the two mixed elements held as given. A relaxation has settled once its forces are under 0.12 eV/Å and the next step promises under 0.03 eV, or once they are under 0.35 eV/Å and two steps have gained under 0.03 eV.", "check_against_measurements": {"summary": "This method failed its comparison with measurements on such contacts. Against 47 published barriers of cleanly laid contacts on III–V crystals, nearly all pure metals and two on an antimony-covered face, it was 0.30 eV off (root mean square), and 0.19 eV too low on average. The difference between two contacts on one crystal was 0.22 eV off, which is worse than the 0.17 eV of predicting none, though the difference between two semiconductors under one metal did beat that. These compounds, the ordered alloys and interface energies are unchecked. So these values are this method's, and aren't known to be a real contact's.", "properties": {}}, "notes": ["every interface is clean and at 0 K; the search lets the outer 3 to 4 Å of each crystal mix, which for a reactive metal can take up most or all of the contact, as that may be only 11 Å thick", "the search is short and can miss the lowest arrangement, and the barriers have no image lowering or band bending", "the k-mesh is shifted to leave out the zone's centre, so states at a band's very edge aren't sampled; a negative barrier means that the Fermi level lies in the band, and its size is rough", "VASP supplied the band edges' small steps from the k-mesh to the true extrema, and the spin–orbit shift", "the two mixed elements' chemical potentials differ as the energies of formation of CdSe and CdTe do, or as nearly as the contact allows", "Cd₂SeTe is an ordered crystal, which stands for the alloy with equal parts", "a parent compound's calculated gap is 0.2 to 0.4 eV too narrow, so this crystal's is probably narrower than the real alloy's", "the comparison with measurements above has no II–VI crystal; in a separate one, electron barriers on ZnS, ZnTe and CdTe were nearly 0.4 eV too low"], "caution": "Some of these results are doubtful; see the notes after them.", "electron_barrier_eV": -0.04, "hole_barrier_eV": 1.13, "hse06_band_gap_eV": 1.1, "interface_energy_J_per_m2": -0.2, "interface_energy_with_no_reservoir_J_per_m2": 0.82, "values_are": "means over the cells", "cells_without_a_result": 0, "barrier_standard_error_eV": 0.23, "barrier_standard_error_is": "from the difference between a cell's two interfaces", "chemical_potentials_against_the_elements_eV": {"Cd": -0.55, "Se": -0.95, "Te": -0.55, "Y": -1.18, "Ga": -0.59}, "cells": [{"contact_face": "(10-10)", "contact_strains_percent": [-2.7, -3.6], "area_angstrom2": 81.0, "formula": "Cd32Ga30Se22Te16Y21", "electron_barrier_eV": -0.04, "hole_barrier_eV": 1.13, "interface_energy_J_per_m2": -0.2, "rough_electron_barriers_at_the_semiconductors_upper_and_lower_faces_from_the_field_in_its_middle_eV": [-0.27, 0.19], "k_mesh": [4, 4, 1], "largest_force_eV_per_angstrom": 0.051, "relaxation_settled": true, "thickest_mixed_layer_angstrom": 2.4, "contact_atoms": 51, "contact_atoms_over_3.6_angstrom_from_the_semiconductors": 33, "structure_from_the_learned_potential": {"lattice_angstrom": [[9.0, 0.0, 0.0], [0.0, 9.002, 0.0], [-0.227, -0.321, 41.332]], "species": ["Ga", "Ga", "Ga", "Ga", "Ga", "Ga", "Ga", "Ga", "Ga", "Ga", "Y", "Y", "Y", "Y", "Y", "Se", "Cd", "Se", "Se", "Se", "Y", "Cd", "Cd", "Cd", "Te", "Te", "Te", "Te", "Cd", "Cd", "Cd", "Cd", "Se", "Se", "Se", "Se", "Cd", "Cd", "Cd", "Cd", "Te", "Te", "Te", "Te", "Cd", "Cd", "Cd", "Cd", "Se", "Se", "Se", "Se", "Cd", "Cd", "Cd", "Cd", "Te", "Te", "Te", "Te", "Cd", "Cd", "Cd", "Cd", "Se", "Se", "Se", "Se", "Cd", "Cd", "Cd", "Cd", "Te", "Te", "Te", "Te", "Cd", "Cd", "Cd", "Cd", "Se", "Se", "Se", "Se", "Y", "Se", "Y", "Y", "Y", "Y", "Se", "Ga", "Ga", "Ga", "Ga", "Ga", "Ga", "Ga", "Ga", "Ga", "Ga", "Y", "Y", "Y", "Y", "Y", "Ga", "Ga", "Ga", "Ga", "Ga", "Ga", "Ga", "Ga", "Ga", "Ga", "Y", "Y", "Y", "Y", "Y"], "cartesian_positions_angstrom": [[5.511, 5.77, -18.907], [0.069, 7.712, -18.887], [3.64, 0.585, -18.877], [1.889, 4.07, -18.834], [7.296, 2.312, -18.812], [4.606, 7.68, -17.849], [0.996, 5.93, -17.527], [8.2, 0.504, -17.428], [2.746, 2.278, -17.396], [6.434, 4.096, -17.407], [7.232, 6.772, -16.638], [1.968, 8.531, -16.548], [0.129, 3.311, -16.433], [5.443, 1.407, -16.4], [3.664, 4.91, -16.298], [4.646, 7.567, -15.398], [8.099, 0.343, -14.717], [4.903, 3.23, -14.322], [1.454, 4.673, -14.271], [1.654, 0.05, -13.844], [2.561, 2.488, -12.965], [6.757, 7.763, -12.768], [6.814, 1.85, -12.707], [1.983, 6.74, -12.45], [4.497, 6.723, -11.212], [0.123, 2.386, -11.028], [8.715, 6.781, -10.878], [4.638, 2.106, -10.82], [0.008, 0.118, -9.323], [4.547, 4.521, -9.341], [4.472, 8.803, -9.219], [8.974, 4.503, -9.197], [6.756, 8.992, -7.815], [6.72, 4.508, -7.786], [2.222, -0.013, -7.808], [2.287, 4.518, -7.844], [6.75, 6.751, -6.324], [6.75, 2.25, -6.324], [2.25, 6.751, -6.324], [2.25, 2.25, -6.324], [0.0, 6.751, -4.631], [0.0, 2.25, -4.631], [4.5, 6.751, -4.631], [4.5, 2.25, -4.631], [0.0, 0.0, -2.94], [0.0, 4.501, -2.94], [4.5, 0.0, -2.94], [4.5, 4.501, -2.94], [6.75, 9.002, -1.47], [6.75, 4.501, -1.47], [2.25, 0.0, -1.47], [2.25, 4.501, -1.47], [6.75, 6.751, 0.0], [6.75, 2.25, 0.0], [2.25, 6.751, 0.0], [2.25, 2.25, 0.0], [0.0, 6.751, 1.693], [0.0, 2.25, 1.693], [4.5, 6.751, 1.693], [4.5, 2.25, 1.693], [0.0, 0.0, 3.384], [0.0, 4.501, 3.384], [4.5, 0.0, 3.384], [4.5, 4.501, 3.384], [6.75, 9.002, 4.854], [6.75, 4.501, 4.854], [2.25, 0.0, 4.854], [2.25, 4.501, 4.854], [6.75, 6.751, 6.324], [6.75, 2.25, 6.324], [2.25, 6.751, 6.324], [2.25, 2.25, 6.324], [0.006, 6.696, 8.197], [0.001, 2.242, 8.041], [4.5, 6.774, 7.932], [4.499, 2.307, 7.994], [4.367, 8.967, 9.53], [4.663, 4.642, 9.605], [8.913, 0.041, 9.789], [0.242, 4.372, 9.882], [6.705, 4.046, 11.179], [2.311, 0.363, 11.194], [6.426, 0.092, 11.206], [2.655, 4.358, 11.27], [4.617, 2.166, 12.149], [8.936, 6.925, 12.847], [1.171, 0.452, 13.718], [7.51, 4.555, 13.778], [6.288, 8.039, 13.822], [2.406, 5.436, 13.874], [0.768, 3.108, 13.95], [6.469, 1.828, 14.678], [3.89, 0.473, 14.809], [4.227, 3.25, 14.936], [5.2, 5.625, 15.062], [8.856, 7.2, 15.323], [7.911, 0.299, 16.137], [4.28, 7.474, 16.279], [2.453, 2.024, 16.238], [6.323, 3.74, 16.393], [0.905, 5.365, 16.408], [3.49, 4.667, 17.589], [7.044, 6.412, 17.562], [5.26, 1.077, 17.622], [1.655, 8.349, 17.506], [8.886, 2.835, 17.549], [0.744, 5.586, 18.8], [4.343, 7.389, 18.736], [2.597, 1.985, 18.733], [7.93, 0.155, 18.645], [6.151, 3.73, 18.815], [1.681, 3.76, 20.053], [5.278, 5.599, 20.012], [3.437, 0.162, 20.039], [8.857, 7.43, 20.011], [7.093, 1.933, 20.06], [4.372, 2.851, 21.272], [7.988, 4.672, 21.254], [6.184, 8.286, 21.257], [2.525, 6.456, 21.236], [0.75, 1.09, 21.263]]}, "structure_relaxed_in_r2scan": {"lattice_angstrom": [[9.0, 0.0, 0.0], [0.0, 9.002, 0.0], [-0.198, -0.335, 41.297]], "species": ["Ga", "Ga", "Ga", "Ga", "Ga", "Ga", "Ga", "Ga", "Ga", "Ga", "Y", "Y", "Y", "Y", "Y", "Se", "Cd", "Se", "Se", "Se", "Y", "Cd", "Cd", "Cd", "Te", "Te", "Te", "Te", "Cd", "Cd", "Cd", "Cd", "Se", "Se", "Se", "Se", "Cd", "Cd", "Cd", "Cd", "Te", "Te", "Te", "Te", "Cd", "Cd", "Cd", "Cd", "Se", "Se", "Se", "Se", "Cd", "Cd", "Cd", "Cd", "Te", "Te", "Te", "Te", "Cd", "Cd", "Cd", "Cd", "Se", "Se", "Se", "Se", "Cd", "Cd", "Cd", "Cd", "Te", "Te", "Te", "Te", "Cd", "Cd", "Cd", "Cd", "Se", "Se", "Se", "Se", "Y", "Se", "Y", "Y", "Y", "Y", "Se", "Ga", "Ga", "Ga", "Ga", "Ga", "Ga", "Ga", "Ga", "Ga", "Ga", "Y", "Y", "Y", "Y", "Y", "Ga", "Ga", "Ga", "Ga", "Ga", "Ga", "Ga", "Ga", "Ga", "Ga", "Y", "Y", "Y", "Y", "Y"], "cartesian_positions_angstrom": [[5.457, 5.805, -18.852], [0.024, 7.732, -18.859], [3.623, 0.61, -18.827], [1.84, 4.099, -18.804], [7.254, 2.319, -18.787], [4.533, 7.697, -17.792], [0.947, 5.962, -17.505], [8.139, 0.5, -17.42], [2.696, 2.302, -17.384], [6.403, 4.118, -17.416], [7.201, 6.791, -16.52], [1.902, 8.582, -16.516], [0.081, 3.3, -16.402], [5.411, 1.478, -16.307], [3.561, 4.968, -16.252], [4.57, 7.639, -15.37], [8.053, 0.38, -14.672], [4.854, 3.407, -14.293], [1.35, 4.676, -14.223], [1.626, 0.037, -13.788], [2.531, 2.492, -12.977], [7.042, 7.256, -13.101], [6.87, 1.984, -12.77], [2.042, 6.721, -12.363], [4.61, 6.689, -11.235], [0.162, 2.393, -10.949], [8.754, 6.767, -10.802], [4.678, 2.105, -10.858], [0.02, 0.12, -9.284], [4.556, 4.515, -9.371], [4.499, 8.791, -9.274], [9.011, 4.504, -9.134], [6.755, 8.993, -7.792], [6.72, 4.504, -7.766], [2.263, -0.015, -7.797], [2.334, 4.513, -7.804], [6.75, 6.751, -6.324], [6.75, 2.25, -6.324], [2.25, 6.751, -6.324], [2.25, 2.25, -6.324], [0.0, 6.751, -4.631], [0.0, 2.25, -4.631], [4.5, 6.751, -4.631], [4.5, 2.25, -4.631], [0.0, 0.0, -2.94], [0.0, 4.501, -2.94], [4.5, 0.0, -2.94], [4.5, 4.501, -2.94], [6.75, 9.002, -1.47], [6.75, 4.501, -1.47], [2.25, 0.0, -1.47], [2.25, 4.501, -1.47], [6.75, 6.751, 0.0], [6.75, 2.25, 0.0], [2.25, 6.751, 0.0], [2.25, 2.25, 0.0], [0.0, 6.751, 1.693], [0.0, 2.25, 1.693], [4.5, 6.751, 1.693], [4.5, 2.25, 1.693], [0.0, 0.0, 3.384], [0.0, 4.501, 3.384], [4.5, 0.0, 3.384], [4.5, 4.501, 3.384], [6.75, 9.002, 4.854], [6.75, 4.501, 4.854], [2.25, 0.0, 4.854], [2.25, 4.501, 4.854], [6.75, 6.751, 6.324], [6.75, 2.25, 6.324], [2.25, 6.751, 6.324], [2.25, 2.25, 6.324], [0.01, 6.69, 8.184], [0.004, 2.244, 8.032], [4.504, 6.788, 7.92], [4.504, 2.313, 7.98], [4.4, 8.974, 9.547], [4.708, 4.656, 9.604], [8.939, 0.042, 9.801], [0.258, 4.359, 9.906], [6.739, 4.037, 11.159], [2.332, 0.398, 11.18], [6.472, 0.105, 11.198], [2.678, 4.372, 11.232], [4.64, 2.176, 12.141], [8.978, 6.926, 12.842], [1.232, 0.435, 13.724], [7.482, 4.578, 13.784], [6.278, 8.048, 13.812], [2.364, 5.305, 13.879], [0.673, 3.058, 13.736], [6.439, 1.814, 14.724], [3.938, 0.51, 14.834], [4.206, 3.227, 14.958], [5.174, 5.64, 15.091], [8.798, 7.197, 15.304], [7.909, 0.297, 16.143], [4.228, 7.461, 16.291], [2.431, 2.025, 16.273], [6.29, 3.774, 16.406], [0.864, 5.405, 16.43], [3.471, 4.662, 17.642], [7.03, 6.431, 17.572], [5.231, 1.105, 17.659], [1.644, 8.355, 17.546], [8.862, 2.864, 17.583], [0.756, 5.609, 18.814], [4.366, 7.415, 18.743], [2.586, 1.995, 18.769], [7.934, 0.167, 18.643], [6.141, 3.755, 18.824], [1.638, 3.761, 20.063], [5.256, 5.609, 20.032], [3.413, 0.162, 20.06], [8.822, 7.429, 20.023], [7.073, 1.937, 20.056], [4.352, 2.872, 21.26], [7.976, 4.684, 21.253], [6.159, 8.297, 21.244], [2.525, 6.467, 21.224], [0.741, 1.089, 21.283]]}}], "notes_on_the_results": {"notes": ["in cell 1 the two interfaces together are rich in the semiconductor's anions, as the search could choose among a face's endings and add atoms; a real contact with fewer to draw on could have another barrier", "at electron barriers under 0.14 eV the Fermi level is inside r²SCAN's own conduction band, whose electrons may hold the barrier up", "in its cell the two crystals have mixed, so the interface isn't abrupt: the barrier there is that of the mixed layer found, and not of the contact's own crystal and face, and the interface energy includes the heat of that reaction, as far as this thin cell and short search let it go", "the search could add or remove atoms at the chemical potentials given, as if from a reservoir, and the interface energy includes what that gained; had the two crystals been their only source, with pure elements left over or the alloy's proportions shifted, the same cells would give 0.82 J/m², or less if those elements reacted in turn", "along (001) this ordered alloy is a stack of pure planes, and the search tried only three of each face's four endings, so which parent compound's layer meets the contact, and a surplus of up to a plane, may come from that limit or from only a slight preference"]}, "run_times": ["structure search with the learned potential PET-MAD (121 atoms): 949 s on 16 vCPUs (AMD EPYC).", "r²SCAN relaxation in our DFT code (121 atoms): 292 s on 16 vCPUs (AMD EPYC).", "r²SCAN single point in our DFT code (121 atoms): 546 s on 60 vCPUs (AMD EPYC)."]}